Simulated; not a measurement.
{"formula": "KPuN2", "space_group": "R-3m", "property": "magnetic ground state among collinear orders", "method": {"name": "r²SCAN", "program": "dft", "known_error": "On compounds of Ce, Yb and the actinides in our tests, it told rightly whether a magnet has a net moment or is an antiferromagnet in 29 of 41, and gave moments to 30 of 43 that have no magnetic order."}, "notes": ["The moments are spins alone, and a site's is that within a sphere whose radius is about 0.4 of its atom's shortest bond.", "The values with spin–orbit coupling rest on a further run, with no atom moved and the spins started along c. All the others leave it out. A small change in an actinide's spin doesn't show that the coupling matters little.", "The polarisation is averaged over about 0.1 eV.", "A partly filled 5f shell has several states in r²SCAN, and a calculation can end in one that is up to 0.1 eV per atom above the lowest, with another gap and another ranking of the magnetic orders. In our tests, r²SCAN's volumes for metals with moments on plutonium ran from 6% too small to 10% too large.", "The moments on plutonium are the spins alone, without the orbital moment, which opposes the spin and is usually as large or larger. The real moments on plutonium, and their order, may be quite different, and in many such metals they vanish.", "The ground state's two gaps alone don't show whether spin–orbit coupling has inverted the bands.", "r²SCAN can give a metal moments that are too large, or that the real one lacks, and can choose the wrong order."], "caution": "Some of these results are doubtful; see the notes after them.", "values": {"magnetic_order": "ferromagnetic", "kind_of_order_is_decided_in_this_method": false, "net_moment_μB_per_formula_unit": 3.0, "magnetisation_T": 0.52, "site_moments_μB": {"Pu": 3.12, "N": -0.27}, "spin_polarisation_at_fermi_level_percent": 100, "whole_band_gap_of_the_insulating_spin_eV": 2.59, "with_spin_orbit": {"sizes_of_spin_moments_μB": {"Pu": 2.98, "N": 0.3}, "net_spin_moment_μB_per_formula_unit": 2.85}, "without_it_on_the_same_k_points": {"sizes_of_spin_moments_μB": {"Pu": 3.11, "N": 0.27}, "net_spin_moment_μB_per_formula_unit": 3.0}, "list_of_orders": [{"order": "parallel spins", "energy_meV_per_magnetic_atom": 0}, {"order": "spins opposed in none of the Pu–Pu pairs at 3.50 Å and all at 6.69 Å", "energy_meV_per_magnetic_atom": 0.0}, {"order": "spins opposed in 1/3 of the Pu–Pu pairs at 3.50 Å and 1/6 at 6.69 Å", "energy_meV_per_magnetic_atom": 66}, {"order": "spins opposed in 1/3 of the Pu–Pu pairs at 3.50 Å and 5/6 at 6.69 Å", "energy_meV_per_magnetic_atom": 68}]}, "structure": {"cell": {"a": 3.498, "c": 19.112}, "sites": [["K", "3a", 0, 0, 0], ["Pu", "3b", 0, 0, 0.5], ["N", "6c", 0, 0, 0.2211]], "relaxed_in": "r²SCAN", "starting_structure": "a calculated one, made by putting other elements into a structure from the Materials Project or the Crystallography Open Database and relaxing it with the learned potential PET-OMat"}, "ground_state": {"method": "r²SCAN", "program": "dft", "energy_above_hull_meV_per_atom": 0}, "notes_on_the_results": {"notes": ["By their coarse meshes of k-points, the list's energies can be several meV off.", "The magnetic order is undecided, since the lowest states are too close to rank with confidence. One of them has opposed spins and no net moment, and the values are for another.", "This is the lowest state found from eight collinear starts. The list's distances and energies, per Pu, are from rougher runs with fewer k-points, on the structure relaxed from parallel spins. With the full k-points, and relaxed only where that promised a gain, the best other state lies 0.1 meV per Pu higher. The list leaves out further states, from +119 up.", "It is a half-metal, with its gap in the minority spin. DFT can miss strong correlation in the 5f bands of plutonium, so the real states at the Fermi level may be quite different."]}}